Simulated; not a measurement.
{"formula": "NiCu3", "space_group": "R-3m", "property": "surface energy and work function", "of": {"face": "(0 0 0 1)", "terminations": ["Cu, with Ni at 2.03 Å beneath it as cut", "Cu, with Cu at 2.08 Å and Ni at 4.11 Å beneath it as cut"]}, "method": {"name": "r²SCAN on a slab", "program": "dft", "known_error": "In our r²SCAN tests on four faces of Fe and Ni, work functions were 0.25 to 1.0 eV too low, and Fe's mean surface energy matched measurement; other magnets' are untested."}, "notes": ["The slab was started in the crystal's magnetic order, and no other was tried at the face.", "The surface stress is rough: in our test on one face of a metal, it went from 0.8 to 1.9 N/m with the mesh and the thickness.", "The moments are sizes, for each element's outermost atoms, however deep those lie. Each is within a sphere whose radius is about 0.4 of its atom's shortest bond, so a change in that bond at the face changes the value by that alone.", "The cut breaks 55.3 Cu–Cu (2.53 Å) bonds per nm², for the two new faces together.", "The slab's two sides differ, so its energy and stress are their means, and any pair of numbers is in the order of the terminations.", "The slab is bare and stoichiometric. A learned potential (PET-OMat) chose its cut and starting positions, from which r²SCAN relaxed it, with its middle held. A reconstruction may have been missed, and no other thickness was tried."], "caution": "The crystal's structure or ground state is in some doubt; see the notes after the results.", "values": {"mean_surface_energy_J_per_m2": 1.6, "work_function_eV": [4.93, 4.88], "mean_tensile_surface_stress_averaged_over_directions_N_per_m": 1.8, "outer_atoms_move_out_from_slab_middle_A": [{"Cu": -0.02}, {"Cu": -0.03}], "moment_within_spheres_of_topmost_atoms_μB": [{"Ni": 0.42}, {"Ni": 0.41}], "their_moment_within_spheres_in_the_crystal_μB": [{"Ni": 0.42}, {"Ni": 0.42}]}, "structure": {"cell": {"a": 2.503, "c": 24.64}, "sites": [["Ni", "3a", 0, 0, 0], ["Cu", "3b", 0, 0, 0.5], ["Cu", "6c", 0, 0, 0.251]], "relaxed_in": "r²SCAN", "starting_structure": "a calculated one from the Alexandria database", "slab": {"atoms": 8, "thickness_A": 16.4, "surface_cell": {"a": 2.5, "b": 2.5, "gamma": 120.0}}}, "ground_state": {"method": "r²SCAN", "program": "dft", "energy_above_hull_meV_per_atom": 16, "magnetic_order": "ferromagnetic", "kind_of_order_is_decided_in_this_method": false}, "notes_on_the_results": {"notes": ["The remaining notes are on the crystal's structure and ground state.", "The magnetic order is undecided, since the lowest states are too close to rank with confidence. DFT often gives a metal weak moments that the real one lacks, so this one's may not be real."]}, "run_times": {"this_property": ["The learned potential PET-OMat, first guess at the structure, which DFT may not use (4 atoms): 9 s on 4 vCPUs (AMD EPYC).", "The learned potential PET-OMat, screening and relaxations of candidate slabs, 3 runs (at most 96 atoms): from 16 s (1 face) to 89 s (13 faces) on 16 vCPUs, summing to 2.2 min.", "r²SCAN relaxation in a fixed cell, 4 runs (spin-polarised, cell with vacuum, 4 steps): from 16 s (8 atoms, 225 k-points) to 2.6 min (40 atoms, 45 k-points) on 16 vCPUs (AMD EPYC), summing to 5.6 min.", "r²SCAN single point, 3 runs (spin-polarised): from 42 s (8 atoms, 484 k-points, cell with vacuum) to 2.7 min (4 atoms, 4,774 k-points) on 4 vCPUs (AMD EPYC), summing to 4.6 min.", "r²SCAN single point, 5 runs (spin-polarised): from 50 s (4 atoms, 4,928 k-points) to 4.0 min (40 atoms, 88 k-points, cell with vacuum) on 16 vCPUs (AMD EPYC), summing to 10 min.", "Together these used 5.1 vCPU-hours.", "These runs were for 4 cuts of its faces together."]}}